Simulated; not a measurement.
{"formula": "NaP4N7", "space_group": "C2/c", "property": "Raman spectrum", "method": {"name": "harmonic modes at Γ, from force constants, Born charges and Raman tensors by perturbation theory in r²SCAN, with Placzek's formula for a powder's areas at 532 nm and 300 K, off resonance", "program": "The DFT code, with our own scripts for the modes, their symmetries and their areas", "known_error": "In our tests on 40 insulators, half of 110 measured Raman lines were met within 1.4%, and nine in ten within 7%; the line of largest area was the one that is measured strongest in 8 of 10 crystals (whose spectra we took from memory), and no efficiency was set against a measured one."}, "notes": ["Strongest means of largest area. Widths aren't calculated, and a narrow line may stand taller.", "Only a few kinds of bond are examined in naming a mode's motion, so it may also stretch others.", "The remaining notes are on the crystal's structure and ground state.", "The gap in r²SCAN is typically 20 to 30% too narrow, by our tests."], "caution": "Some of these results are doubtful; see the notes after them.", "structure": {"cell": {"a": 12.333, "b": 8.525, "c": 5.146, "beta": 102.67}, "sites": [["Na", "4e", 0, 0.2069, 0.25], ["P", "8f", 0.1225, 0.4188, 0.7864], ["P", "8f", 0.1724, 0.0771, 0.8015], ["N", "4e", 0, 0.521, 0.25], ["N", "8f", 0.1303, 0.0488, 0.07], ["N", "8f", 0.1425, 0.2491, 0.6881], ["N", "8f", 0.1845, 0.4515, 0.1081]], "relaxed_in": "r²SCAN", "starting_structure": "a calculated one from the Materials Project"}, "values": {"lines_allowed_by_symmetry": 36, "strongest_line_cm-1": 501, "strongest_line_percent_of_area": 20, "strongest_line_efficiency_1e-9_per_cm_per_sr": 70, "total_efficiency_1e-9_per_cm_per_sr": 350, "lines": [{"frequency_cm-1": 137, "symmetry": "Ag", "area_percent_of_strongest": 26, "kinetic_energy_and_motion": "Na 58%, N 22%, P 21%"}, {"frequency_cm-1": 147, "symmetry": "Bg", "area_percent_of_strongest": 2, "kinetic_energy_and_motion": "Na 62%, N 26%"}, {"frequency_cm-1": 169, "symmetry": "Bg", "area_percent_of_strongest": 4, "kinetic_energy_and_motion": "Na 90%"}, {"frequency_cm-1": 179, "symmetry": "Ag", "area_percent_of_strongest": 9, "kinetic_energy_and_motion": "N 35%, Na 34%, P 31%"}, {"frequency_cm-1": 183, "symmetry": "Bg", "area_percent_of_strongest": "<1", "kinetic_energy_and_motion": "Na 43%, N 36%, P 21%"}, {"frequency_cm-1": 198, "symmetry": "Ag", "area_percent_of_strongest": 21, "kinetic_energy_and_motion": "N 64%, P 34%"}, {"frequency_cm-1": 253, "symmetry": "Ag", "area_percent_of_strongest": 46, "kinetic_energy_and_motion": "P 53%, N 46%"}, {"frequency_cm-1": 262, "symmetry": "Ag", "area_percent_of_strongest": 32, "kinetic_energy_and_motion": "N 64%, P 35%"}, {"frequency_cm-1": 268, "symmetry": "Bg", "area_percent_of_strongest": 11, "kinetic_energy_and_motion": "P 56%, N 41%"}, {"frequency_cm-1": 341, "symmetry": "Ag", "area_percent_of_strongest": 14, "kinetic_energy_and_motion": "N 55%, P 43%"}, {"frequency_cm-1": 348, "symmetry": "Bg", "area_percent_of_strongest": 1, "kinetic_energy_and_motion": "N 70%, P 30%"}, {"frequency_cm-1": 357, "symmetry": "Bg", "area_percent_of_strongest": 3, "kinetic_energy_and_motion": "N 53%, P 47%"}, {"frequency_cm-1": 377, "symmetry": "Ag", "area_percent_of_strongest": 74, "kinetic_energy_and_motion": "N 64%, P 35%"}, {"frequency_cm-1": 424, "symmetry": "Bg", "area_percent_of_strongest": 2, "kinetic_energy_and_motion": "P 56%, N 44%"}, {"frequency_cm-1": 454, "symmetry": "Bg", "area_percent_of_strongest": 5, "kinetic_energy_and_motion": "N 61%, P 39%"}, {"frequency_cm-1": 469, "symmetry": "Ag", "area_percent_of_strongest": 8, "kinetic_energy_and_motion": "N 80%, P 20%"}, {"frequency_cm-1": 477, "symmetry": "Bg", "area_percent_of_strongest": 2, "kinetic_energy_and_motion": "N 74%, P 26%"}, {"frequency_cm-1": 501, "symmetry": "Ag", "area_percent_of_strongest": 100, "kinetic_energy_and_motion": "N 74%, P 25%"}, {"frequency_cm-1": 520, "symmetry": "Bg", "area_percent_of_strongest": "<1", "kinetic_energy_and_motion": "N 64%, P 35%"}, {"frequency_cm-1": 542, "symmetry": "Bg", "area_percent_of_strongest": "<1", "kinetic_energy_and_motion": "N 81%, P 19%"}, {"frequency_cm-1": 549, "symmetry": "Ag", "area_percent_of_strongest": 4, "kinetic_energy_and_motion": "N 64%, P 36%"}, {"frequency_cm-1": 688, "symmetry": "Bg", "area_percent_of_strongest": 2, "kinetic_energy_and_motion": "P 66%, N 34%"}, {"frequency_cm-1": 715, "symmetry": "Ag", "area_percent_of_strongest": 2, "kinetic_energy_and_motion": "N 54%, P 46%; stretches P–N"}, {"frequency_cm-1": 763, "symmetry": "Ag", "area_percent_of_strongest": 61, "kinetic_energy_and_motion": "P 51%, N 49%"}, {"frequency_cm-1": 775, "symmetry": "Bg", "area_percent_of_strongest": 2, "kinetic_energy_and_motion": "N 58%, P 42%; stretches P–N"}, {"frequency_cm-1": 823, "symmetry": "Ag", "area_percent_of_strongest": 9, "kinetic_energy_and_motion": "P 57%, N 43%; stretches P–N"}, {"frequency_cm-1": 860, "symmetry": "Bg", "area_percent_of_strongest": "<1", "kinetic_energy_and_motion": "N 83%, P 17%; stretches P–N"}, {"frequency_cm-1": 863, "symmetry": "Ag", "area_percent_of_strongest": 3, "kinetic_energy_and_motion": "N 67%, P 33%; stretches P–N"}, {"frequency_cm-1": 869, "symmetry": "Bg", "area_percent_of_strongest": 8, "kinetic_energy_and_motion": "P 63%, N 37%; stretches P–N"}, {"frequency_cm-1": 967, "symmetry": "Bg", "area_percent_of_strongest": 3, "kinetic_energy_and_motion": "N 75%, P 25%; stretches P–N"}, {"frequency_cm-1": 972, "symmetry": "Ag", "area_percent_of_strongest": 22, "kinetic_energy_and_motion": "N 60%, P 40%; stretches P–N"}, {"frequency_cm-1": 1124, "symmetry": "Ag", "area_percent_of_strongest": 1, "kinetic_energy_and_motion": "N 79%, P 21%; stretches P–N"}, {"frequency_cm-1": 1167, "symmetry": "Bg", "area_percent_of_strongest": "<1", "kinetic_energy_and_motion": "N 84%, P 16%; stretches P–N"}, {"frequency_cm-1": 1255, "symmetry": "Bg", "area_percent_of_strongest": 2, "kinetic_energy_and_motion": "N 92%; stretches P–N"}, {"frequency_cm-1": 1290, "symmetry": "Bg", "area_percent_of_strongest": "<1", "kinetic_energy_and_motion": "N 82%, P 18%; stretches P–N"}, {"frequency_cm-1": 1309, "symmetry": "Ag", "area_percent_of_strongest": 19, "kinetic_energy_and_motion": "N 81%, P 19%; stretches P–N"}], "optical_modes_by_where_symmetry_allows_them": {"Raman": "17Ag + 19Bg", "infrared": "16Au + 17Bu"}, "mean_electronic_permittivity": 3.94}, "ground_state": {"method": "r²SCAN", "program": "dft", "energy_above_hull_meV_per_atom": 0, "magnetic_order": "none"}, "notes_on_the_results": {"notes": ["The line at 377 cm⁻¹ is 74% as strong as the strongest, so the calculation's error could make them change places.", "In the vibration at 501 cm⁻¹, with the largest move of an atom taken as 0.1 Å, the first-order changes of length include 0.00 to +0.03 Å for P–N (1.57 to 1.74 Å long, and changing most at 1.72) and −0.10 to 0.00 Å for Na–N (2.43 to 2.68 Å long, and changing most at 2.68).", "For the three strongest lines, the sites with at least 15% of the kinetic energy are: N1 (31%), N3 (17%), P1 (16%) and N2 (15%) in the Ag line at 501 cm⁻¹; P2 (27%), N4 (23%), N2 (18%) and N3 (17%) in the Ag line at 377 cm⁻¹; N2 (38%) and P2 (38%) in the Ag line at 763 cm⁻¹. An element's sites are numbered in the structure's order.", "A separate calculation of its harmonic spectrum, by frozen waves, found no imaginary mode at its own wavevectors."]}, "run_times": {"this_property": ["r²SCAN DFPT Γ-point phonons, permittivity and Born charges with their ground state (24 atoms, 36 k-points, further k-points of its own for the field's response): 37 s on 16 vCPUs (AMD EPYC).", "r²SCAN DFPT Raman tensors and χ⁽²⁾ with their ground state (24 atoms, 3×3×3 k-mesh, 36-point k-mesh for the density and further k-points of its own for the field's response): 89 s on 16 vCPUs (Intel Xeon).", "Together these used 34 vCPU-minutes."]}}